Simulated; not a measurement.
{"formula": "KSiH3", "space_group": "Pnma", "property": "shifts of the vibrations at Γ with pressure", "method": {"name": "harmonic modes at Γ, from force constants by perturbation theory in r²SCAN, in cells with 2% less and more volume, with the shape and atoms relaxed", "program": "The DFT code, with our own scripts for the modes and their slopes", "known_error": "In our tests on 14 insulators without moments, half of 62 measured slopes, all under 10 cm⁻¹ per GPa, were met within 0.4, and nine in ten within 1.1."}, "notes": ["A Grüneisen parameter is −d ln ν/d ln V, and a slope is that times the frequency over the bulk modulus, both at zero pressure and 0 K.", "In our tests, two codes' Grüneisen parameters differed by up to 0.15 for lines above 170 cm⁻¹, and mostly by up to 0.4 for those from 90 to 150, and none under 90 was compared. For a line near 90 cm⁻¹ that pressure softens fast, they were −5.9 and −4.4.", "Polar modes are taken at their transverse frequencies.", "The remaining notes are on the crystal's structure and ground state.", "The gap in r²SCAN is typically 20 to 30% too narrow, by our tests."], "structure": {"cell": {"a": 8.761, "b": 5.343, "c": 6.832}, "sites": [["K", "4c", 0.188, 0.25, 0.1529], ["Si", "4c", 0.0463, 0.25, 0.6533], ["H", "4c", 0.3745, 0.25, 0.8051], ["H", "8d", 0.0794, 0.0408, 0.8033]], "relaxed_in": "r²SCAN", "starting_structure": "a measured one from the Crystallography Open Database"}, "values": {"highest_mode_slope_cm-1_per_GPa": 12.7, "highest_mode_gruneisen_parameter": 0.09, "least_gruneisen_parameter_of_modes_from_50_cm-1": 0.05, "modes": [{"frequency_cm-1": 75, "symmetry": "Ag", "allowed_in": "Raman", "gruneisen_parameter": 1.4, "slope_cm-1_per_GPa": 7.7, "kinetic_energy_and_motion": "K 80%, Si 17%"}, {"frequency_cm-1": 78, "symmetry": "B1g", "allowed_in": "Raman", "gruneisen_parameter": 0.2, "slope_cm-1_per_GPa": 0.9, "kinetic_energy_and_motion": "K 67%, Si 31%"}, {"frequency_cm-1": 79, "symmetry": "B3u", "allowed_in": "infrared", "gruneisen_parameter": 1.8, "slope_cm-1_per_GPa": 10.5, "kinetic_energy_and_motion": "K 48%, Si 48%"}, {"frequency_cm-1": 83, "symmetry": "Ag", "allowed_in": "Raman", "gruneisen_parameter": 2.4, "slope_cm-1_per_GPa": 15.0, "kinetic_energy_and_motion": "K 91%"}, {"frequency_cm-1": 93, "symmetry": "B3g", "allowed_in": "Raman", "gruneisen_parameter": 2.3, "slope_cm-1_per_GPa": 16.1, "kinetic_energy_and_motion": "K 100%"}, {"frequency_cm-1": 94, "symmetry": "B2g", "allowed_in": "Raman", "gruneisen_parameter": 0.8, "slope_cm-1_per_GPa": 5.9, "kinetic_energy_and_motion": "K 73%, Si 25%"}, {"frequency_cm-1": 100, "symmetry": "Au", "allowed_in": "neither Raman nor infrared", "gruneisen_parameter": 2.0, "slope_cm-1_per_GPa": 14.5, "kinetic_energy_and_motion": "K 93%"}, {"frequency_cm-1": 102, "symmetry": "B1u", "allowed_in": "infrared", "gruneisen_parameter": 2.0, "slope_cm-1_per_GPa": 15.6, "kinetic_energy_and_motion": "K 96%"}, {"frequency_cm-1": 109, "symmetry": "Au", "allowed_in": "neither Raman nor infrared", "gruneisen_parameter": 2.1, "slope_cm-1_per_GPa": 17.1, "kinetic_energy_and_motion": "Si 87%; shifts SiH₃ groups"}, {"frequency_cm-1": 125, "symmetry": "B3u", "allowed_in": "infrared", "gruneisen_parameter": 1.9, "slope_cm-1_per_GPa": 17.3, "kinetic_energy_and_motion": "Si 53%, K 43%"}, {"frequency_cm-1": 126, "symmetry": "B2g", "allowed_in": "Raman", "gruneisen_parameter": 1.9, "slope_cm-1_per_GPa": 17.7, "kinetic_energy_and_motion": "K 86%"}, {"frequency_cm-1": 131, "symmetry": "B2u", "allowed_in": "infrared", "gruneisen_parameter": 2.1, "slope_cm-1_per_GPa": 20.8, "kinetic_energy_and_motion": "Si 53%, K 43%"}, {"frequency_cm-1": 135, "symmetry": "B3g", "allowed_in": "Raman", "gruneisen_parameter": 1.0, "slope_cm-1_per_GPa": 10.3, "kinetic_energy_and_motion": "Si 94%; shifts SiH₃ groups"}, {"frequency_cm-1": 135, "symmetry": "B1u", "allowed_in": "infrared", "gruneisen_parameter": 1.4, "slope_cm-1_per_GPa": 13.8, "kinetic_energy_and_motion": "Si 75%, K 21%; shifts SiH₃ groups"}, {"frequency_cm-1": 137, "symmetry": "Ag", "allowed_in": "Raman", "gruneisen_parameter": 2.0, "slope_cm-1_per_GPa": 20.4, "kinetic_energy_and_motion": "Si 80%; shifts SiH₃ groups"}, {"frequency_cm-1": 141, "symmetry": "B3u", "allowed_in": "infrared", "gruneisen_parameter": 1.6, "slope_cm-1_per_GPa": 17.2, "kinetic_energy_and_motion": "K 51%, Si 44%"}, {"frequency_cm-1": 147, "symmetry": "B1u", "allowed_in": "infrared", "gruneisen_parameter": 1.6, "slope_cm-1_per_GPa": 17.3, "kinetic_energy_and_motion": "Si 67%, K 27%; shifts SiH₃ groups"}, {"frequency_cm-1": 147, "symmetry": "B1g", "allowed_in": "Raman", "gruneisen_parameter": 1.8, "slope_cm-1_per_GPa": 19.2, "kinetic_energy_and_motion": "Si 64%, K 33%; shifts SiH₃ groups"}, {"frequency_cm-1": 164, "symmetry": "B2g", "allowed_in": "Raman", "gruneisen_parameter": 1.8, "slope_cm-1_per_GPa": 21.7, "kinetic_energy_and_motion": "Si 71%, K 24%; shifts SiH₃ groups"}, {"frequency_cm-1": 170, "symmetry": "B2g", "allowed_in": "Raman", "gruneisen_parameter": 1.52, "slope_cm-1_per_GPa": 19.2, "kinetic_energy_and_motion": "Si 77%, K 17%; shifts SiH₃ groups"}, {"frequency_cm-1": 173, "symmetry": "Ag", "allowed_in": "Raman", "gruneisen_parameter": 1.74, "slope_cm-1_per_GPa": 22.4, "kinetic_energy_and_motion": "Si 79%; shifts SiH₃ groups"}, {"frequency_cm-1": 344, "symmetry": "B3u", "allowed_in": "infrared", "gruneisen_parameter": 1.75, "slope_cm-1_per_GPa": 44.8, "kinetic_energy_and_motion": "H 97%; turns SiH₃ groups"}, {"frequency_cm-1": 379, "symmetry": "Ag", "allowed_in": "Raman", "gruneisen_parameter": 1.79, "slope_cm-1_per_GPa": 50.7, "kinetic_energy_and_motion": "H 97%; turns SiH₃ groups"}, {"frequency_cm-1": 382, "symmetry": "B1u", "allowed_in": "infrared", "gruneisen_parameter": 1.51, "slope_cm-1_per_GPa": 43.1, "kinetic_energy_and_motion": "H 99%; turns SiH₃ groups"}, {"frequency_cm-1": 413, "symmetry": "B3g", "allowed_in": "Raman", "gruneisen_parameter": 1.84, "slope_cm-1_per_GPa": 56.6, "kinetic_energy_and_motion": "H 100%; turns SiH₃ groups"}, {"frequency_cm-1": 422, "symmetry": "B2g", "allowed_in": "Raman", "gruneisen_parameter": 1.55, "slope_cm-1_per_GPa": 48.6, "kinetic_energy_and_motion": "H 99%; turns SiH₃ groups"}, {"frequency_cm-1": 422, "symmetry": "Au", "allowed_in": "neither Raman nor infrared", "gruneisen_parameter": 1.44, "slope_cm-1_per_GPa": 45.2, "kinetic_energy_and_motion": "H 99%; turns SiH₃ groups"}, {"frequency_cm-1": 431, "symmetry": "B2u", "allowed_in": "infrared", "gruneisen_parameter": 1.45, "slope_cm-1_per_GPa": 46.4, "kinetic_energy_and_motion": "H 98%; turns SiH₃ groups"}, {"frequency_cm-1": 439, "symmetry": "B1g", "allowed_in": "Raman", "gruneisen_parameter": 1.71, "slope_cm-1_per_GPa": 55.9, "kinetic_energy_and_motion": "H 99%; turns SiH₃ groups"}, {"frequency_cm-1": 453, "symmetry": "Au", "allowed_in": "neither Raman nor infrared", "gruneisen_parameter": 1.64, "slope_cm-1_per_GPa": 55.1, "kinetic_energy_and_motion": "H 100%; turns SiH₃ groups"}, {"frequency_cm-1": 481, "symmetry": "B3g", "allowed_in": "Raman", "gruneisen_parameter": 1.5, "slope_cm-1_per_GPa": 53.6, "kinetic_energy_and_motion": "H 99%; turns SiH₃ groups"}, {"frequency_cm-1": 482, "symmetry": "B2u", "allowed_in": "infrared", "gruneisen_parameter": 1.56, "slope_cm-1_per_GPa": 55.8, "kinetic_energy_and_motion": "H 100%; turns SiH₃ groups"}, {"frequency_cm-1": 490, "symmetry": "B1g", "allowed_in": "Raman", "gruneisen_parameter": 1.51, "slope_cm-1_per_GPa": 55.2, "kinetic_energy_and_motion": "H 99%; turns SiH₃ groups"}, {"frequency_cm-1": 919, "symmetry": "B1u", "allowed_in": "infrared", "gruneisen_parameter": 0.22, "slope_cm-1_per_GPa": 15.0, "kinetic_energy_and_motion": "H 93%; bends SiH₃ groups"}, {"frequency_cm-1": 921, "symmetry": "Ag", "allowed_in": "Raman", "gruneisen_parameter": 0.27, "slope_cm-1_per_GPa": 18.3, "kinetic_energy_and_motion": "H 94%; bends SiH₃ groups"}, {"frequency_cm-1": 927, "symmetry": "B2g", "allowed_in": "Raman", "gruneisen_parameter": 0.27, "slope_cm-1_per_GPa": 18.3, "kinetic_energy_and_motion": "H 94%; bends SiH₃ groups"}, {"frequency_cm-1": 928, "symmetry": "B3u", "allowed_in": "infrared", "gruneisen_parameter": 0.23, "slope_cm-1_per_GPa": 15.6, "kinetic_energy_and_motion": "H 93%; bends SiH₃ groups"}, {"frequency_cm-1": 978, "symmetry": "B2u", "allowed_in": "infrared", "gruneisen_parameter": 0.13, "slope_cm-1_per_GPa": 9.7, "kinetic_energy_and_motion": "H 98%; bends SiH₃ groups"}, {"frequency_cm-1": 981, "symmetry": "Au", "allowed_in": "neither Raman nor infrared", "gruneisen_parameter": 0.16, "slope_cm-1_per_GPa": 11.7, "kinetic_energy_and_motion": "H 98%; bends SiH₃ groups"}, {"frequency_cm-1": 987, "symmetry": "B3u", "allowed_in": "infrared", "gruneisen_parameter": 0.19, "slope_cm-1_per_GPa": 13.7, "kinetic_energy_and_motion": "H 98%; bends SiH₃ groups"}, {"frequency_cm-1": 992, "symmetry": "B1g", "allowed_in": "Raman", "gruneisen_parameter": 0.17, "slope_cm-1_per_GPa": 12.3, "kinetic_energy_and_motion": "H 99%; bends SiH₃ groups"}, {"frequency_cm-1": 995, "symmetry": "B3g", "allowed_in": "Raman", "gruneisen_parameter": 0.19, "slope_cm-1_per_GPa": 14.0, "kinetic_energy_and_motion": "H 99%; bends SiH₃ groups"}, {"frequency_cm-1": 999, "symmetry": "B1u", "allowed_in": "infrared", "gruneisen_parameter": 0.2, "slope_cm-1_per_GPa": 14.8, "kinetic_energy_and_motion": "H 98%; bends SiH₃ groups"}, {"frequency_cm-1": 1004, "symmetry": "Ag", "allowed_in": "Raman", "gruneisen_parameter": 0.22, "slope_cm-1_per_GPa": 16.3, "kinetic_energy_and_motion": "H 98%; bends SiH₃ groups"}, {"frequency_cm-1": 1008, "symmetry": "B2g", "allowed_in": "Raman", "gruneisen_parameter": 0.22, "slope_cm-1_per_GPa": 16.4, "kinetic_energy_and_motion": "H 99%; bends SiH₃ groups"}, {"frequency_cm-1": 1866, "symmetry": "B2u", "allowed_in": "infrared", "gruneisen_parameter": 0.05, "slope_cm-1_per_GPa": 6.4, "kinetic_energy_and_motion": "H 96%; stretches Si–H antisymmetrically"}, {"frequency_cm-1": 1869, "symmetry": "Au", "allowed_in": "neither Raman nor infrared", "gruneisen_parameter": 0.05, "slope_cm-1_per_GPa": 6.3, "kinetic_energy_and_motion": "H 96%; stretches Si–H antisymmetrically"}, {"frequency_cm-1": 1893, "symmetry": "B3u", "allowed_in": "infrared", "gruneisen_parameter": 0.07, "slope_cm-1_per_GPa": 10.0, "kinetic_energy_and_motion": "H 97%; stretches Si–H"}, {"frequency_cm-1": 1895, "symmetry": "B1u", "allowed_in": "infrared", "gruneisen_parameter": 0.08, "slope_cm-1_per_GPa": 10.8, "kinetic_energy_and_motion": "H 97%; stretches Si–H"}, {"frequency_cm-1": 1897, "symmetry": "B3g", "allowed_in": "Raman", "gruneisen_parameter": 0.08, "slope_cm-1_per_GPa": 11.0, "kinetic_energy_and_motion": "H 97%; stretches Si–H antisymmetrically"}, {"frequency_cm-1": 1897, "symmetry": "B1g", "allowed_in": "Raman", "gruneisen_parameter": 0.07, "slope_cm-1_per_GPa": 10.2, "kinetic_energy_and_motion": "H 97%; stretches Si–H antisymmetrically"}, {"frequency_cm-1": 1914, "symmetry": "Ag", "allowed_in": "Raman", "gruneisen_parameter": 0.08, "slope_cm-1_per_GPa": 12.0, "kinetic_energy_and_motion": "H 97%; stretches Si–H"}, {"frequency_cm-1": 1928, "symmetry": "B2g", "allowed_in": "Raman", "gruneisen_parameter": 0.09, "slope_cm-1_per_GPa": 12.3, "kinetic_energy_and_motion": "H 97%; stretches Si–H"}, {"frequency_cm-1": 1949, "symmetry": "Ag", "allowed_in": "Raman", "gruneisen_parameter": 0.08, "slope_cm-1_per_GPa": 11.9, "kinetic_energy_and_motion": "H 97%; stretches Si–H"}, {"frequency_cm-1": 1954, "symmetry": "B3u", "allowed_in": "infrared", "gruneisen_parameter": 0.07, "slope_cm-1_per_GPa": 9.5, "kinetic_energy_and_motion": "H 97%; stretches Si–H"}, {"frequency_cm-1": 1986, "symmetry": "B2g", "allowed_in": "Raman", "gruneisen_parameter": 0.1, "slope_cm-1_per_GPa": 14.6, "kinetic_energy_and_motion": "H 97%; stretches Si–H"}, {"frequency_cm-1": 2000, "symmetry": "B1u", "allowed_in": "infrared", "gruneisen_parameter": 0.09, "slope_cm-1_per_GPa": 12.7, "kinetic_energy_and_motion": "H 97%; stretches Si–H"}], "bulk_modulus_GPa": 13, "percent_change_of_axes_for_1_percent_of_volume": {"a": 0.28, "b": 0.41, "c": 0.31}}, "ground_state": {"method": "r²SCAN", "program": "dft", "energy_above_hull_meV_per_atom": 40, "magnetic_order": "none"}, "notes_on_the_results": {"notes": ["A separate calculation of its harmonic spectrum, by frozen waves, found no imaginary mode at its own wavevectors."]}, "run_times": {"this_property": ["r²SCAN relaxation in a fixed cell, 6 runs (20 atoms, 120 k-points): from 7 s (1 step) to 13 s (4 steps) on 16 vCPUs (AMD EPYC), summing to 59 s.", "r²SCAN DFPT Γ-point phonons with their ground state, 3 runs (20 atoms, 54 k-points): 25 to 27 s each on 16 vCPUs (Intel Xeon), summing to 79 s.", "Together these used 37 vCPU-minutes."]}}